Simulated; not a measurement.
{"formula": "CsK2Sb", "space_group": "Fm-3m", "property": "Seebeck coefficient against doping and temperature", "of": {"carriers": "holes"}, "method": {"name": "Boltzmann equation at a constant relaxation time, on HSE06's bands with spin–orbit coupling, as our own script fitted them to its levels and r²SCAN's", "program": "The DFT code and BoltzTraP2 26.3.1", "known_error": "In our only tests with gaps over 1 eV in r²SCAN, on three oxides and TiCoSb, whose gaps reach 2.2 eV, it fell short of all 14 measured coefficients, typically by a third."}, "notes": ["BoltzTraP2 interpolated the bands from 63 k-points that symmetry leaves distinct, and misses further points near the edges by about 1 meV.", "Each mass is that of one parabolic band with as many holes and the same conductivity or Seebeck coefficient.", "While one sign of carrier conducts, the coefficient depends on how the relaxation time changes with energy, and not on its length. The second set of values has scattering in proportion to the density of states, which in doped crystals missed measurements by more, nearly always falling short, and sometimes had the wrong sign.", "The highest power factor is sought among the dopings of 10¹⁷ to 10²¹ per cm³ that give the coefficient the carriers' own sign, and leave the Fermi level within 0.5 eV of the gap.", "Doping only moves the Fermi level in the static crystal's bands, which is crude at 10²¹ per cm³. Phonon drag and polarons are left out, and whether the crystal can be so doped or so heated isn't calculated.", "The remaining notes are on the crystal's structure and ground state.", "The gap in r²SCAN+rVV10 is typically 20 to 30% too narrow, by our tests.", "With spin–orbit coupling a gap in r²SCAN+rVV10 is usually too narrow, so it needn't be nearer the real one than the gap without."], "caution": "Some of these results are doubtful; see the notes after them.", "structure": {"cell": {"a": 8.547}, "sites": [["Cs", "4a", 0, 0, 0], ["K", "8c", 0.25, 0.25, 0.25], ["Sb", "4b", 0.5, 0.5, 0.5]], "relaxed_in": "r²SCAN+rVV10", "starting_structure": "a calculated one from the Materials Project"}, "values": {"net_doping_per_cm3": [1e+18, 1e+19, 1e+20, 1e+21], "seebeck_coefficient_microvolt_per_K": {"300 K": [631, 434, 244, 86], "600 K": [719, 521, 324, 137], "900 K": [759, 561, 363, 168]}, "seebeck_coefficient_with_scattering_by_density_of_states_microvolt_per_K": {"300 K": [553, 356, 173, 59], "600 K": [661, 463, 269, 100], "900 K": [705, 515, 318, 132]}, "conductivity_over_relaxation_time_1e18_per_ohm_m_s": {"300 K": [0.028, 0.28, 2.7, 23], "600 K": [0.023, 0.23, 2.3, 20], "900 K": [0.019, 0.19, 1.9, 17]}, "undoped_seebeck_coefficient_microvolt_per_K": {"900 K": -664}, "undoped_seebeck_coefficient_with_scattering_by_density_of_states_microvolt_per_K": {"900 K": -845}, "undoped_conductivity_over_relaxation_time_1e18_per_ohm_m_s": {"900 K": 0.00049}, "undoped_carriers_of_each_sign_per_cm3": {"900 K": 3700000000000000.0}, "fermi_level_below_the_valence_band_top_eV": {"300 K": [-0.12, -0.06, 0.0, 0.11], "600 K": [-0.31, -0.19, -0.06, 0.09], "900 K": [-0.52, -0.34, -0.16, 0.05]}, "conductivity_mass_in_electron_masses": {"300 K": [1.0, 1.0, 1.0, 1.2], "600 K": [1.2, 1.2, 1.2, 1.4], "900 K": [1.5, 1.5, 1.5, 1.7]}, "seebeck_mass_in_electron_masses": {"300 K": [2.9, 2.9, 3.0, 3.0], "600 K": [2.9, 2.9, 2.9, 2.7], "900 K": [2.6, 2.6, 2.6, 2.4]}, "highest_power_factor_over_relaxation_time_1e10_W_per_m_K2_s": {"300 K": 21, "600 K": 40, "900 K": 48}, "doping_at_that_power_factor_per_cm3": {"300 K": 4e+20, "600 K": 6e+20, "900 K": 8e+20}, "seebeck_coefficient_at_that_power_factor_microvolt_per_K": {"300 K": 140, "600 K": 173, "900 K": 184}, "gap_of_these_bands_eV": 1.6}, "ground_state": {"method": "r²SCAN+rVV10", "program": "dft", "energy_above_hull_meV_per_atom": 0, "magnetic_order": "none"}, "notes_on_the_results": {"notes": ["The bands are r²SCAN's, corrected by a fit to HSE06's own levels at 52 k-points. Near the edges the fit misses a point that is left out of it by about 1 meV, on average.", "The bands have a gap of 1.60 eV, against a gap of 1.60 eV in r²SCAN with spin–orbit coupling.", "Within 0.3 eV of their top, the valence bands have maxima at Γ (one valley, shared by 2 bands).", "The undoped values hang on the gap, and the coefficient above all on the assumption that electrons and holes have the same relaxation time. At 900 K they hold only for a perfect crystal, since a real one's defects can outnumber so few carriers. At 900 K the coefficient can be tens of μV/K off, since the sums count no state over 18 kT from the Fermi level. At 300 and 600 K the gap is too wide for the sums to give them."]}, "run_times": {"this_property": ["r²SCAN single point, 2 runs (4 atoms): 3 s (4×4×4 k-mesh) and 3 s (6×6×6 k-mesh) on 4 vCPUs (AMD EPYC).", "r²SCAN single point with band energies, 2 runs (4 atoms, 4×4×4 k-mesh): 3 s (bands at 11 k-points) and 4 s (bands at 32 k-points) on 4 vCPUs (AMD EPYC).", "r²SCAN+SOC single point with band energies, 5 runs (4 atoms, 4×4×4 k-mesh): from 7 s (bands at 4 k-points) to 25 s (bands at 49 k-points) on 4 vCPUs, summing to 73 s.", "Gaussian-process model of a hybrid's correction to the bands, 3 runs: 1 s each on 4 vCPUs (AMD EPYC), summing to 3 s.", "HSE06+SOC single point with band energies, 2 runs (4 atoms, 3×3×3 k-mesh, light settings): 23 s (bands at 20 k-points) and 39 s (bands at 28 k-points) on 16 vCPUs (AMD EPYC).", "BoltzTraP2, band interpolation and Boltzmann transport (4 atoms, 6 bands, 63 irreducible k-points): 8 s on 4 vCPUs (AMD EPYC).", "BoltzTraP2, band interpolation and search for valleys (4 atoms, 6 bands, 63 irreducible k-points): 6 s on 4 vCPUs (AMD EPYC).", "Together these used 23 vCPU-minutes."]}}